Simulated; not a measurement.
{"formula": "SmCoC2", "space_group": "Amm2", "property": "electric field gradients and quadrupole couplings", "method": {"name": "r²SCAN", "program": "our DFT code", "known_error": "In our tests on 74 crystals, 83 quadrupole couplings of various elements lay typically 10% from the measured ones, and within 25% four times in five, though small ones can be far off."}, "notes": ["The gradients are for atoms at rest. Vzz is the tensor's principal value of largest size. A coupling is the size of eQVzz/h, for the isotope's tabulated quadrupole moment Q (Stone, IAEA, INDC(NDS)-0833, 2021).", "In our tests on five metals of lanthanides with 4f in the core, each relaxed in both codes, our DFT code's and VASP's gradients at atoms other than the lanthanide and Pt differed by up to a quarter, and small ones and their asymmetries by more.", "Any hyperfine field from the 4f moments of Sm is left out.", "The remaining notes are on the crystal's structure and ground state.", "A real form can lie above another if it is made at high pressure or temperature. DFT can also misrank two forms, as r²SCAN puts rutile above anatase, and hcp Co above bcc.", "Sm is calculated as trivalent, with its 4f electrons held in the core, so their moment and levels are left out. Its PAW file is pslibrary's, regenerated with an added f projector that was set by agreement with VASP.", "r²SCAN puts the magnetic metals Cr, Fe and Co too low in energy beside many of their compounds, so one that has been made can seem unstable, most of all where that element is among its competing phases."], "caution": "Some of these results are doubtful; see the notes after them.", "structure": {"cell": {"a": 3.715, "b": 4.489, "c": 6.015}, "sites": [["Sm", "2a", 0, 0, 0], ["Co", "2b", 0.5, 0, 0.386], ["C", "4e", 0.5, 0.1531, 0.6932]], "relaxed_in": "r²SCAN", "starting_structure": "a calculated one from the Materials Project"}, "values": {"sites": {"Sm": {"Vzz_1e21_V_per_m2": null}, "Co": {"Vzz_1e21_V_per_m2": 8.89, "asymmetry": 0.28, "Vzz_axis": "along a", "isotope": "59Co", "quadrupole_coupling_size_MHz": 90.2, "highest_NQR_line_MHz": 19.2}, "C": {"Vzz_1e21_V_per_m2": -2.94, "asymmetry": 0.93}}}, "ground_state": {"method": "r²SCAN", "program": "our DFT code", "energy_above_hull_meV_per_atom": 16, "magnetic_order_without_4f_moments": "none"}, "notes_on_the_results": {"notes": ["In 10²¹ V/m², Vzz comes out as −7.06 (asymmetry 0.49) at Sm. That isn't given as a value, since the 4f electrons are frozen as a round shell, which leaves out their own gradient.", "By Löwdin's projections, Co's d orbitals hold 7.83 electrons, and dxy + dx²−y² − (dxz + dyz)/2 − dz² is −0.26, with z along the axis of Vzz. These counts move charge from anions to cations, so they compare only between sites with like neighbours, and to about 0.03 electron. A positive imbalance makes Vzz more positive, but uneven p orbitals, which aren't counted, often outweigh it.", "At C, a coarser mesh of k-points may change the gradient by up to a quarter, or by 0.04 × 10²¹ V/m² where it is small.", "Where the asymmetry is near 1, Vzz's sign and axis say little.", "The remaining notes are on the crystal's structure and ground state.", "The crystal lies 16 meV per atom above another structure of this formula, one from the Materials Project in space group Cc."]}, "run_times": {"this_property": ["Our DFT code, r²SCAN single point with electric field gradients, 2 runs (4 atoms): 18 s (7,776 k-points) and 33 s (20,000 k-points) on 16 vCPUs (AMD EPYC).", "Our DFT code, r²SCAN single point (4 atoms, 4,050 k-points): 46 s on 4 vCPUs (AMD EPYC).", "Together these used 17 vCPU-minutes."]}}